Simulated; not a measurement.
{"formula": "CePO4", "space_group": "P2_1/c", "property": "magnetic ground state among collinear orders", "method": {"name": "r²SCAN+U (U = 1 eV on Ce)", "program": "dft", "known_error": "On oxides and halides of Ce and uranium we have tested it on only two measured magnets, which are too few to give its error."}, "notes": ["The moments are spins alone, and a site's is that within a sphere whose radius is about 0.4 of its atom's shortest bond.", "The electrons with a U may settle in several states, and this is the lowest that a search found in this cell. The moment on Ce is the spin alone, without the orbital moment, which opposes the spin and is usually larger.", "In our tests on UO₂, CeO₂ and CeF₃, the gap in r²SCAN+U was about 1 to 3 eV too narrow (against the measured gaps in Chen and Kaltsoyannis, J. Phys. Chem. C 126, 11426, 2022; Lukens et al., Chemical Science, 2023; and Itoh et al., Journal of Luminescence, 2009)."], "caution": "Some of these results are doubtful; see the notes after them.", "values": {"magnetic_order": "ferromagnetic", "kind_of_order_is_decided_in_this_method": false, "net_moment_μB_per_formula_unit": 1.0, "magnetisation_T": 0.15, "site_moments_μB": {"Ce": 0.95}, "list_of_orders": [{"order": "spins opposed in none of the Ce–Ce pairs at 4.10 Å, none at 4.15 Å, all at 4.31 Å, all at 4.41 Å and none at 5.38 Å", "energy_meV_per_magnetic_atom": -0.1}, {"order": "spins opposed in none of the Ce–Ce pairs at 4.10 Å, all at 4.15 Å, none at 4.31 Å, none at 4.41 Å and all at 5.38 Å", "energy_meV_per_magnetic_atom": 0.0}, {"order": "parallel spins", "energy_meV_per_magnetic_atom": 0}, {"order": "spins opposed in all of the Ce–Ce pairs at 4.10 Å, none at 4.15 Å, none at 4.31 Å, all at 4.41 Å and all at 5.38 Å", "energy_meV_per_magnetic_atom": 0.0}]}, "structure": {"cell": {"a": 6.479, "b": 7.048, "c": 8.224, "beta": 126.28}, "sites": [["Ce", "4e", 0.1841, 0.1593, 0.2846], ["P", "4e", 0.3069, 0.6632, 0.1946], ["O", "4e", 0.1158, 0.6689, 0.6173], ["O", "4e", 0.1926, 0.5067, 0.2495], ["O", "4e", 0.3318, 0.6059, 0.0261], ["O", "4e", 0.4186, 0.2141, 0.1284]], "relaxed_in": "r²SCAN+U (U = 1 eV on Ce)", "starting_structure": "a calculated one from the Materials Project"}, "ground_state": {"method": "r²SCAN+U", "program": "dft", "energy_above_hull_meV_per_atom": 0}, "notes_on_the_results": {"notes": ["By their coarse meshes of k-points, the list's energies can be several meV off.", "The lowest orders that were compared lie within 1 meV per magnetic atom of each other, so in this method the crystal would order only below about 10 K, if at all, unless other pairs of spins couple more strongly.", "The crystal's relaxation moved far from the starting structure.", "One compound that might be among its lowest competing phases, Ce₁₆O₂₇ (from the Materials Project, space group P1, with 86 atoms in its primitive cell), went uncalculated, so the energy above the hull may be too low.", "The magnetic order is undecided, since the lowest states are too close to rank with confidence. One of them has opposed spins and no net moment, and the values are for another.", "This is the lowest state found from 19 collinear starts. The list's distances and energies, per Ce, are from rougher runs with fewer k-points, on the structure relaxed from parallel spins. The differences below zero are too small for those runs to tell, and the lowest had no final run. The gap depends on the order: in r²SCAN+U and on the same k-points, another state, with opposed spins and no net moment, has a gap that is 0.07 eV wider. The list leaves out further states, from 0.0 up."]}}